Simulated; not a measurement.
{"formula": "MgAuF6", "space_group": "R-3", "property": "Mössbauer parameters", "of": {"nucleus": "197Au"}, "method": {"name": "r²SCAN", "program": "dft", "known_error": "Those of linear gold(I) were 11 to 38% too small, and those of square-planar gold(III) up to 1.9 mm/s off, most of all where the measured one is near zero. These runs use the DFT code's usual PAW data, as the ground state did."}, "notes": ["The hyperfine field rests on the calculated magnetic order, leaves out its orbital and dipolar parts, which can be as large, and isn't given as a value. It has hardly been tested at this nucleus, and may be several times off.", "Spin–orbit coupling is left out, which can move the gradients at and beside Au. In our tests it moved some heavy elements' by next to nothing, and Bi's in Bi₂Se₃ by over half.", "The gradients are those of the magnetic state, whose order, uneven filling of the orbitals or slight distortion can give a site a gradient or an asymmetry that the structure's symmetry forbids.", "The line was fitted to shifts from −1.47 to +2.45 mm/s, so one outside that range may be further off.", "The remaining notes are on the crystal's structure and ground state.", "r²SCAN can choose the wrong magnetic order, or give one to a crystal that really has none."], "caution": "The crystal's structure or ground state is in some doubt; see the notes after the results.", "values": {"sites": {"Au": {"isomer_shift_mm_per_s": null, "quadrupole_splitting_mm_per_s": -3.15, "Vzz_1e21_V_per_m2": -29.7, "asymmetry": 0.01, "Vzz_axis": "towards a neighbouring F", "contact_hyperfine_field_T": null}}}, "structure": {"cell": {"a": 5.019, "c": 13.962}, "sites": [["Mg", "3a", 0, 0, 0], ["Au", "3b", 0, 0, 0.5], ["F", "18f", 0.0001, 0.3526, 0.7492]], "relaxed_in": "r²SCAN", "starting_structure": "a calculated one from the Alexandria database"}, "ground_state": {"method": "r²SCAN", "program": "dft", "energy_above_hull_meV_per_atom": 66, "magnetic_order": "ferromagnetic", "kind_of_order_is_decided_in_this_method": false}, "notes_on_the_results": {"notes": ["The parameters are for atoms at rest. Velocities are for the γ ray of 77.3 keV. The splitting has the sign of eQVzz, for the ground level's tabulated quadrupole moment Q of +547 mb (Stone, IAEA, INDC(NDS)-0833, 2021).", "At Au the isomer shift comes out as −1.72 mm/s.", "At Au the calculation gives a contact hyperfine field of −48.1 T, counted as positive along the crystal's net spin moment.", "By Löwdin's projections in the DFT code, Au's d orbitals hold 8.48 electrons, and dxy + dx²−y² − (dxz + dyz)/2 − dz² is −0.48, with z along the axis of Vzz. These counts move charge from anions to cations, so they compare only between sites with like neighbours, and to about 0.03 electron. A positive imbalance makes Vzz more positive, but uneven p orbitals, which aren't counted, often outweigh it.", "The isomer shift is against a source in Pt, from the density at the nucleus by a straight line that is fitted to the measured shifts of 12 sites. It misses those by nearly a fifth of their range, so the shift isn't given as a value.", "The remaining notes are on the crystal's structure and ground state.", "The magnetic order is undecided, since the lowest states are too close to rank with confidence.", "A distortion to a lower symmetry strains the crystal by up to 2.7% and shifts atoms by up to 0.08 Å, which is averaged out in the structure that is given.", "Without a U, the gap in r²SCAN of a compound with moments on an open d shell can be several times too narrow."]}, "run_times": {"this_property": ["r²SCAN single point with electric field gradients (8 atoms, 448 k-points, spin-polarised): 42 s on 4 vCPUs (Intel Xeon).", "r²SCAN single point (8 atoms, 448 k-points, spin-polarised): 27 s on 16 vCPUs (AMD EPYC).", "Together these used 10 vCPU-minutes."]}}